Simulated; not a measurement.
{"formula": "Nd4Mg7Ge6", "space_group": "C2/m", "property": "Bader charges", "method": {"name": "r²SCAN, with Bader's analysis of the density", "program": "our DFT code", "known_error": "In our tests on ten compounds of lanthanides with 4f in the core, our DFT code's charge on the lanthanide was 0.03 to 0.08 e higher than VASP's, and no other element's differed by more."}, "notes": ["Sites are numbered by element in the order of the structure's list, and are given only where an element's atoms differ by 0.05 e or more.", "A Bader charge is not an oxidation state: in a salt it's usually smaller, and in an alloy it also counts how the atoms share the space.", "Our own script averages the atoms' charges, and gives any maximum of the density on a bond between two like atoms of a non-metal or metalloid to those atoms.", "Electrons between the atoms, as in an electride, count as an atom's unless the density has a maximum there.", "The remaining notes are on the crystal's structure and ground state.", "Nd is calculated as trivalent, with its 4f electrons held in the core, so their moment and levels are left out. Its PAW file is pslibrary's, regenerated with an added f projector that was set by agreement with VASP."], "structure": {"cell": {"a": 16.669, "b": 4.414, "c": 12.518, "beta": 122.35}, "sites": [["Nd", "4i", 0.1304, 0, 0.3405], ["Nd", "4i", 0.233, 0, 0.1124], ["Mg", "2a", 0, 0, 0], ["Mg", "4i", 0.1893, 0, 0.6545], ["Mg", "4i", 0.4386, 0, 0.1038], ["Mg", "4i", 0.4601, 0, 0.3611], ["Ge", "4i", 0.1077, 0, 0.8111], ["Ge", "4i", 0.3515, 0, 0.4749], ["Ge", "4i", 0.3793, 0, 0.848]], "relaxed_in": "r²SCAN", "starting_structure": "a calculated one from the Materials Project"}, "values": {"mean_charges_e": {"Nd": 1.38, "Mg": 1.48, "Ge": -2.65}, "charges_of_unlike_sites_e": {"Nd1": 1.52, "Nd2": 1.25, "Mg1": 1.44, "Mg2": 1.51, "Mg3": 1.47, "Mg4": 1.49, "Ge1": -2.74, "Ge2": -2.58, "Ge3": -2.63}, "mean_basin_volumes_Å3": {"Nd": 22.6, "Mg": 7.4, "Ge": 41.2}}, "ground_state": {"method": "r²SCAN", "program": "our DFT code", "energy_above_hull_meV_per_atom": 0, "magnetic_order_without_4f_moments": "none"}, "run_times": {"this_property": ["Our DFT code, r²SCAN single point with Bader charges (17 atoms, 240 k-points, spin-polarised): 2.4 min on 16 vCPUs (AMD EPYC)."]}}